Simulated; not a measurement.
{"formula": "ScWN3", "space_group": "R3c", "property": "point defect", "of": {"defect": "interstitial W"}, "method": {"name": "r²SCAN supercell at one k-point, searched from several starting structures in PBEsol, relaxed in VASP, given its energies by single points in our DFT code, corrected for its size, and set against HSE06's band edges", "program": "VASP 6.6.1 for the supercells' structures, with our DFT code for their energies, our DFT code for the band edges and the permittivity, and pydefect 0.10.1 for the correction", "known_error": "This sort of defect wasn't checked systematically, but donors' levels deeper than 0.1 eV were 0.4 eV from measured ones on average, and anion vacancies' 0.6 eV; formation energies were 0.5 eV off for Schottky and Frenkel pairs, nearly all in halides, and a like calculation of neutral oxygen vacancies was 0.8 eV off. All those tests but the oxygen vacancies' had VASP's energies for the supercells, and not our DFT code's. The cells weren't relaxed again in our DFT code, which would usually change the energies only slightly. A capture's relaxation and emission peak are more sensitive to that."}, "notes": ["Charges from +6 to +2 were calculated, in a supercell of 80 atoms whose images lie 10.6 Å apart. There, at one mean-value k-point, away from Γ, VASP relaxed 14 defect structures with PBEsol, and then, with r²SCAN, the best at each charge that the defect held. A relaxation stops, often at its first step in the second functional, once it is predicted to gain under 4 meV more in the first or 8 meV in the second, and that gain is counted. One that runs out of steps may have up to 50 meV left. The size correction (after Kumagai and Oba) uses a static permittivity of 23 to 90 by axis.", "The remaining notes are on the crystal's structure and ground state.", "The gap in r²SCAN is typically 20 to 30% too narrow, by our tests.", "With spin–orbit coupling a gap in r²SCAN is usually too narrow, so it needn't be nearer the real one than the gap without."], "caution": "Some of these results are doubtful; see the notes after them.", "values": {"host_band_gap_eV": 2.44, "stable_charges": [6, 4, 3, 2, 1, 0], "further_charges_may_be_stable": true, "transition_levels": [{"charges": "+6/+4", "above_valence_band_eV": 1.72, "below_conduction_band_eV": 0.72}, {"charges": "+4/+3", "above_valence_band_eV": null, "below_conduction_band_eV": null}, {"charges": "+3/+2", "above_valence_band_eV": 2.42, "below_conduction_band_eV": 0.02, "kind": "shallow donor"}, {"charges": "+2/+1", "above_valence_band_eV": 2.43, "below_conduction_band_eV": 0.01, "kind": "shallow donor"}, {"charges": "+1/0", "above_valence_band_eV": 2.44, "below_conduction_band_eV": 0.0, "kind": "shallow donor"}], "formation_energy_with_fermi_level_at_valence_band_top_eV": {"+6": -8.93, "+5": -7.17, "+4": -5.48, "+3": null, "+2": null, "+1": null, "0": 4.2}, "formation_energy_with_fermi_level_in_mid_gap_eV": -1.61, "growth_for_these_energies": {"chemical_potentials_from_elements_at_0_K_eV": {"W": -1.4}, "in_equilibrium_with": ["the phases into which the crystal would decompose, in its place", "solid W₂N₃ from the Materials Project"]}, "capture_of_a_carrier": {"charge_before": 4, "captures": "hole", "zero_phonon_line_eV": 1.69, "relaxation_energy_eV": 0.56, "mean_phonon_energy_meV": 58, "huang_rhys_factor": 9.8, "classical_barrier_to_nonradiative_capture_eV": 0.57, "emission_peak_if_radiative_eV": 1.13, "emission_width_at_300_K_eV": 0.47}}, "structure": {"cell": {"a": 5.318, "c": 14.16}, "sites": [["Sc", "6a", 0, 0, 0], ["W", "6a", 0, 0, 0.2207], ["N", "18b", 0.0545, 0.3402, 0.2782]], "relaxed_in": "r²SCAN", "starting_structure": "a calculated one from the Alexandria database"}, "ground_state": {"method": "r²SCAN", "program": "our DFT code", "energy_above_hull_meV_per_atom": 49, "magnetic_order": "none"}, "notes_on_the_results": {"notes": ["Aligned by the mean electrostatic potential, HSE06's valence-band top lies 0.42 eV below r²SCAN's, and its conduction-band bottom 0.27 eV above r²SCAN's, whose gap is 1.75 eV with the supercell's settings. These values leave out spin–orbit coupling, which narrows the ground state's gap by 0.11 eV. Unless it is said below, a deep level stays put while those edges move, so its depth changes by that edge's shift.", "The formation energies and levels are from single points in our DFT code with r²SCAN, at the same k-point, on the structures that VASP relaxed: the perfect cell's and the defect's at charges of +6, +5, +4, +3 and +2. The elements' energies are our DFT code's too, as the chemical potentials are. The structures, the spins, the orbitals that decide which states count, the band masses and the relaxation that follows a capture are VASP's. So are r²SCAN's own gap and band edges above.", "The level (+6/+4) takes more than one electron at once, but there the charge +5 lies 0.03 eV higher, so near that a negative U isn't shown. The level (+3/+2) is shallow: no deeper state of its electron was found by a search that began in PBEsol, and a hydrogen-like model with a calculated band mass of 0.6 free-electron masses binds it by roughly 0.023 eV. The level (+2/+1) is shallow: no supercell had that charge, and a hydrogen-like model with a calculated band mass of 0.6 free-electron masses binds it by roughly 0.01 eV. The level (+1/0) is shallow: no supercell had that charge, and a hydrogen-like model with a calculated band mass of 0.6 free-electron masses binds it by under 0.01 eV.", "At a charge of +4, it has 6 N at 1.96 to 2.22 Å, and one W atom has moved 0.7 Å away from it. At a charge of +6, it has 5 N at 1.87 to 2.16 Å, and one W atom has moved 1.0 Å away from it.", "By these energies the crystal can't form from N₂ at 1000 K and 1 bar (−1.03 eV for N), so, of the growths that its competing phases allow, the one that needs the least of that gas is taken, whether or not it is the best. These energies put the crystal 48 meV per atom above its competing phases of other formulas, so it is taken as level with them, which narrows the chemical potentials' range or fixes them. From its element at 0 K, whatever else that would form, it costs 1.40 eV less.", "At a charge of +4 the defect can capture a hole from the valence-band top, which frees 1.69 eV. The atoms then move, by 2.5 amu^½ Å in mass-weighted distance, and give 0.56 eV to phonons, so the emission peaks at 1.13 eV. Of that relaxation, 0.31 eV is the correction for the cell's size, mostly for the ions' polarisation beyond it. The motion and its forces are only those within the cell. By the forces that set off that motion, the phonons' mean energy is 58 meV, and so the Huang–Rhys factor is 9.8. That makes the band 0.42 eV wide at half its height in the cold, and 0.47 eV at 300 K. The two states' parabolas cross 0.57 eV up, which is the classical barrier to capture without light. Any error in HSE06's gap passes into these energies. This capture is at the level (+5/+4), 1.69 eV above the valence-band top and 0.75 eV below the conduction-band bottom. That isn't among the levels above, since the state at a charge of +5 misses being stable by 0.03 eV where it comes nearest. In that state, with one unpaired electron, it has 6 N at 1.91 to 2.26 Å, and one W atom has moved 0.8 Å away from it. Stiff modes rule the phonons' mean energy, so the Huang–Rhys factor is a lower bound. This isn't the light of a transition within W's own d or f shells, which wasn't calculated. In our tests in GaN, this method's emission peaks were 0.15 to 0.9 eV too low.", "Where W has a partly filled d or f shell, its levels are less sure, since r²SCAN misplaces such a shell. No run was made at a charge of +1 and 0, so a deeper state there isn't ruled out. No run was made at a negative charge, since the search stops where PBEsol shows no level of the defect's own for more electrons, so such a state isn't ruled out. At a charge of +6 the correction for the cell's size is 1.1 eV. It takes the charge as a point, and hasn't been tested here at so high a charge, so what rests on that state is less sure than usual.", "With the Fermi level near enough to the valence-band top its energy is below zero, so it would form until it had pushed the Fermi level back.", "Each charge's spin was chosen at a k-point that splits degenerate levels, and in PBEsol unless another came close there, so a higher one may be the true one. Only its likeliest places were calculated, so a lower one may have been missed. Only the nearest neighbours are listed, so longer bonds may be left out. HSE06 often makes so wide a gap too narrow, by a few tenths of an eV or, in the widest, by over 2 eV, so levels may lie further from one edge or both than is given, and one just inside the true gap may be missed. The edges' error also passes into the formation energies of charged states, and of those with a shallow or localised carrier.", "At some charges this defect may be lower with a carrier that traps itself beside it, since such a trap wasn't sought at every charge. So the values that this is likeliest to change aren't given, and the others are for the structures that were found."]}, "run_times": {"this_property": ["Our DFT code, r²SCAN single point (10 atoms, 108 k-points): 9 s on 4 vCPUs (AMD EPYC).", "Our DFT code, HSE06 single point with band energies (10 atoms, 108 k-points, bands at 4 k-points): 41 s on 16 vCPUs (AMD EPYC).", "Our DFT code, r²SCAN single point with band energies (10 atoms, 196 k-points, bands at 4 k-points): 10 s on 4 vCPUs (AMD EPYC).", "Our DFT code, r²SCAN DFPT Γ-point phonons, permittivity and Born charges with their ground state (10 atoms, 5×5×5 k-mesh, further k-points of its own for the field's response): 23 s on 16 vCPUs (AMD EPYC).", "pydefect, finite-size charge corrections, 21 runs: 2 to 5 s each on 4 vCPUs, summing to 49 s.", "Our DFT code, r²SCAN single point, 6 runs (1 k-point): from 23 s (81 atoms, charged cell) to 53 s (81 atoms, spin-polarised, charged cell) on 4 vCPUs (Intel Xeon), summing to 3.3 min.", "Its runs, timed or not, include those on the perfect crystal, and any on an element, but not those behind its hull of competing phases."]}}